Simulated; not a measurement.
{"formula": "ScRu6Al5", "space_group": "Immm", "property": "Mössbauer parameters", "of": {"nucleus": "99Ru"}, "method": {"name": "r²SCAN", "program": "dft", "known_error": "In our tests its isomer shifts missed 11 measured ones by 0.06 mm/s on average, of a range of 1.9."}, "notes": ["The parameters are for atoms at rest. Velocities are for the γ ray of 89.4 keV. The coupling is eQVzz, for the excited level's tabulated quadrupole moment Q of +231 mb (Stone, IAEA, INDC(NDS)-0833, 2021). A site's number counts its element's sites in the structure's order.", "The isomer shift is against Ru metal, from the density at the nucleus by a straight line that is fitted to the measured shifts of 11 sites. Four of those are complex ions, which we calculated in salts of our own choice. We haven't compared this nucleus's calculated couplings with measured ones."], "caution": "Some of these results are doubtful; see the notes after them.", "values": {"sites": {"Ru1": {"isomer_shift_mm_per_s": -0.34, "quadrupole_coupling_mm_per_s": 0.06, "Vzz_1e21_V_per_m2": 0.76, "asymmetry": 0.37, "Vzz_axis": "along a"}, "Ru2": {"isomer_shift_mm_per_s": -0.37, "quadrupole_coupling_mm_per_s": null}}, "mean_isomer_shift_mm_per_s": -0.36}, "structure": {"cell": {"a": 4.275, "b": 6.048, "c": 12.797}, "sites": [["Sc", "2a", 0, 0, 0], ["Ru", "4h", 0, 0.2368, 0.5], ["Ru", "8l", 0, 0.2571, 0.171], ["Al", "2d", 0.5, 0, 0.5], ["Al", "4i", 0, 0, 0.3312], ["Al", "4j", 0.5, 0, 0.1637]], "relaxed_in": "r²SCAN", "starting_structure": "a calculated one from the Alexandria database"}, "ground_state": {"method": "r²SCAN", "program": "dft", "energy_above_hull_meV_per_atom": 5, "magnetic_order": "none"}, "notes_on_the_results": {"notes": ["At Ru1, a coarser mesh of k-points changes the quadrupole coupling by 0.01 mm/s.", "At Ru2 the quadrupole coupling comes out as 0.06 mm/s in size. That isn't given as a value, since a coarser mesh of k-points changes it by 0.03 mm/s.", "By Löwdin's projections, Ru1's d orbitals hold 7.59 electrons, and dxy + dx²−y² − (dxz + dyz)/2 − dz² is −0.06, with z along the axis of Vzz. These counts move charge from anions to cations, so they compare only between sites with like neighbours, and to about 0.03 electron. A positive imbalance makes Vzz more positive, but uneven p orbitals, which aren't counted, often outweigh it."]}, "run_times": {"this_property": ["r²SCAN single point with electric field gradients (12 atoms, 1,125 k-points): 11 s on 16 vCPUs (AMD EPYC).", "r²SCAN single point with electric field gradients (12 atoms, 540 k-points): 21 s on 4 vCPUs (AMD EPYC).", "r²SCAN single point (12 atoms, 540 k-points): 28 s on 4 vCPUs (AMD EPYC).", "Together these used 6.2 vCPU-minutes."]}}